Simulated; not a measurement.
{"formula": "K6Cl5F", "space_group": "C2/m", "property": "orbital make-up of the electronic states", "method": {"name": "r²SCAN+rVV10, with Löwdin's projections of the states", "program": "our DFT code", "known_error": "In our tests on 61 crystals, our DFT code and VASP agreed within 0.05 eV on a centre and 1 point on a share nine times in ten, but another choice of orbitals often changes a share by 10 to 60% of itself, and typically moves a centre by 0.1 eV, or by 0.3 for an early metal's d and 0.7 for a metal's p."}, "notes": ["Our DFT code projects the states on free atoms' orbitals, made orthogonal by Löwdin's method, and our own script averages over energy, so counts and shares are approximate.", "A shell's centre is the mean energy of the middle 80% of its filled states, over all its element's atoms, and its marks are the means around their 10% and 90% points. Its count includes its share of the bonds, so a formally empty shell has one too.", "What a shell has below the lowest energy that is counted, as in the 2s bands of N, O and F, is left out, so its count can be short.", "Energies are from the valence-band top, and states are counted down to −12 eV, or −17 for K 3p. A shell may have gaps between its marks, so its centre is a mean and needn't be a level. Weight in a distant band can pull a mark far out, and the centre too.", "The shares of the highest filled and the lowest empty state are means over any states that are degenerate with them. Those within 0.3 eV can differ, since a flatter band nearby can outweigh that state.", "The remaining notes are on the crystal's structure and ground state.", "The gap of a halide in r²SCAN+rVV10 is typically 25 to 35% too narrow, by our tests."], "caution": "Some of these results are doubtful; see the notes after them.", "values": {"filled_shells": {"K 3p": {"electrons_per_atom": 6.0, "centre_eV": -10.85, "lower_mark_eV": -11.0, "upper_mark_eV": -10.7}, "Cl 3p": {"electrons_per_atom": 5.8, "centre_eV": -0.49, "lower_mark_eV": -0.9, "upper_mark_eV": -0.2}, "F 2p": {"electrons_per_atom": 5.8, "centre_eV": -0.95, "lower_mark_eV": -1.1, "upper_mark_eV": -0.7}}, "shares_within_0.3_eV_of_the_valence_band_top_percent": {"Cl 3p": 98, "the rest": 2}, "shares_within_0.3_eV_of_the_conduction_band_bottom_percent": {"Cl 3p": 2, "the rest": 98}, "shares_of_the_highest_filled_state_percent": {"Cl 3p": 98, "F 2p": 1, "the rest": 1}, "shares_of_the_lowest_empty_state_percent": {"the rest": 100}}, "structure": {"cell": {"a": 7.468, "b": 12.922, "c": 7.446, "beta": 109.62}, "sites": [["K", "4i", 0.2722, 0, 0.7347], ["K", "8j", 0.2332, 0.3453, 0.736], ["Cl", "2a", 0, 0, 0], ["Cl", "4g", 0, 0.3279, 0], ["Cl", "4h", 0, 0.166, 0.5], ["F", "2d", 0, 0.5, 0.5]], "relaxed_in": "r²SCAN+rVV10", "starting_structure": "a calculated one from the Alexandria database"}, "ground_state": {"method": "r²SCAN+rVV10", "program": "our DFT code", "energy_above_hull_meV_per_atom": 30, "magnetic_order": "none"}, "notes_on_the_results": {"notes": ["The highest energy at which K 3p holds most of the states is −10.56 eV, and the next band begins 9.30 eV above that.", "The rest of the states lies in shells that aren't named, such as most elements' outer s, or in no orbital, as between the atoms. At the conduction-band bottom it is so large that the named shells are a poor description. Most metals' empty p shells aren't projected on, so their neighbours' counts and shares take in part of that weight."]}, "run_times": {"this_property": ["Our DFT code, r²SCAN+rVV10 single point with density of states (12 atoms, 4×4×4 k-mesh, 648-point k-mesh for the density of states): 38 s on 16 vCPUs (Intel Xeon)."]}}